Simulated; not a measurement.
{"formula": "BaZr(BO3)2", "space_group": "R-3c", "property": "shifts of the vibrations at Γ with pressure", "method": {"name": "harmonic modes at Γ, from force constants by perturbation theory in r²SCAN, in cells with 2% less and more volume, with the shape and atoms relaxed", "program": "The DFT code, with our own scripts for the modes and their slopes", "known_error": "In our tests on 14 insulators without moments, half of 62 measured slopes, all under 10 cm⁻¹ per GPa, were met within 0.4, and nine in ten within 1.1."}, "notes": ["A Grüneisen parameter is −d ln ν/d ln V, and a slope is that times the frequency over the bulk modulus, both at zero pressure and 0 K.", "In our tests, two codes' Grüneisen parameters differed by up to 0.15 for lines above 170 cm⁻¹, and mostly by up to 0.4 for those from 90 to 150, and none under 90 was compared. For a line near 90 cm⁻¹ that pressure softens fast, they were −5.9 and −4.4.", "Polar modes are taken at their transverse frequencies.", "The remaining notes are on the crystal's structure and ground state.", "The gap in r²SCAN is typically 20 to 30% too narrow, by our tests."], "structure": {"cell": {"a": 5.173, "c": 34.048}, "sites": [["Ba", "6a", 0, 0, 0.25], ["Zr", "6b", 0, 0, 0], ["B", "12c", 0, 0, 0.1309], ["O", "36f", 0.0347, 0.459, 0.2968]], "relaxed_in": "r²SCAN", "starting_structure": "a measured one from the Crystallography Open Database"}, "values": {"highest_mode_slope_cm-1_per_GPa": 7.2, "highest_mode_gruneisen_parameter": 0.5, "least_gruneisen_parameter_of_modes_from_50_cm-1": -3.2, "modes": [{"frequency_cm-1": 57, "symmetry": "Eu", "allowed_in": "infrared", "gruneisen_parameter": 2.3, "slope_cm-1_per_GPa": 1.6, "kinetic_energy_and_motion": "O 46%, Zr 44%; shifts BO₃ groups"}, {"frequency_cm-1": 61, "symmetry": "Eg", "allowed_in": "Raman", "gruneisen_parameter": -2.1, "slope_cm-1_per_GPa": -1.5, "kinetic_energy_and_motion": "Ba 70%, O 27%"}, {"frequency_cm-1": 79, "symmetry": "A2u", "allowed_in": "infrared", "gruneisen_parameter": -2.1, "slope_cm-1_per_GPa": -2.0, "kinetic_energy_and_motion": "O 47%, Ba 44%"}, {"frequency_cm-1": 94, "symmetry": "A2g", "allowed_in": "neither Raman nor infrared", "gruneisen_parameter": -3.2, "slope_cm-1_per_GPa": -3.5, "kinetic_energy_and_motion": "Ba 66%, O 34%"}, {"frequency_cm-1": 104, "symmetry": "Eu", "allowed_in": "infrared", "gruneisen_parameter": 3.3, "slope_cm-1_per_GPa": 3.9, "kinetic_energy_and_motion": "Ba 59%, Zr 19%, O 19%"}, {"frequency_cm-1": 110, "symmetry": "A1u", "allowed_in": "neither Raman nor infrared", "gruneisen_parameter": 2.2, "slope_cm-1_per_GPa": 2.8, "kinetic_energy_and_motion": "O 51%, Zr 40%"}, {"frequency_cm-1": 114, "symmetry": "Eg", "allowed_in": "Raman", "gruneisen_parameter": 0.0, "slope_cm-1_per_GPa": 0.0, "kinetic_energy_and_motion": "O 68%, Ba 27%"}, {"frequency_cm-1": 140, "symmetry": "Eg", "allowed_in": "Raman", "gruneisen_parameter": 0.6, "slope_cm-1_per_GPa": 1.0, "kinetic_energy_and_motion": "O 87%; shifts BO₃ groups"}, {"frequency_cm-1": 151, "symmetry": "A2g", "allowed_in": "neither Raman nor infrared", "gruneisen_parameter": 0.1, "slope_cm-1_per_GPa": 0.2, "kinetic_energy_and_motion": "O 66%, Ba 32%"}, {"frequency_cm-1": 154, "symmetry": "A1g", "allowed_in": "Raman", "gruneisen_parameter": -0.6, "slope_cm-1_per_GPa": -1.0, "kinetic_energy_and_motion": "O 97%; turns BO₃ groups"}, {"frequency_cm-1": 195, "symmetry": "A1u", "allowed_in": "neither Raman nor infrared", "gruneisen_parameter": 0.46, "slope_cm-1_per_GPa": 1.1, "kinetic_energy_and_motion": "O 84%, Zr 16%; turns BO₃ groups"}, {"frequency_cm-1": 197, "symmetry": "A2u", "allowed_in": "infrared", "gruneisen_parameter": 1.11, "slope_cm-1_per_GPa": 2.5, "kinetic_energy_and_motion": "O 74%, Ba 15%; turns BO₃ groups"}, {"frequency_cm-1": 210, "symmetry": "Eu", "allowed_in": "infrared", "gruneisen_parameter": -0.41, "slope_cm-1_per_GPa": -1.0, "kinetic_energy_and_motion": "O 82%, Zr 17%; turns BO₃ groups"}, {"frequency_cm-1": 235, "symmetry": "Eu", "allowed_in": "infrared", "gruneisen_parameter": 0.47, "slope_cm-1_per_GPa": 1.3, "kinetic_energy_and_motion": "O 69%, Zr 28%"}, {"frequency_cm-1": 309, "symmetry": "Eu", "allowed_in": "infrared", "gruneisen_parameter": 1.23, "slope_cm-1_per_GPa": 4.4, "kinetic_energy_and_motion": "O 62%, Zr 36%; stretches Zr–O"}, {"frequency_cm-1": 329, "symmetry": "Eu", "allowed_in": "infrared", "gruneisen_parameter": 1.44, "slope_cm-1_per_GPa": 5.5, "kinetic_energy_and_motion": "O 74%, Zr 25%; stretches Zr–O"}, {"frequency_cm-1": 335, "symmetry": "A2u", "allowed_in": "infrared", "gruneisen_parameter": 0.7, "slope_cm-1_per_GPa": 2.7, "kinetic_energy_and_motion": "Zr 58%, O 33%"}, {"frequency_cm-1": 348, "symmetry": "Eg", "allowed_in": "Raman", "gruneisen_parameter": 0.98, "slope_cm-1_per_GPa": 3.9, "kinetic_energy_and_motion": "O 94%"}, {"frequency_cm-1": 368, "symmetry": "Eg", "allowed_in": "Raman", "gruneisen_parameter": 1.21, "slope_cm-1_per_GPa": 5.1, "kinetic_energy_and_motion": "O 96%; turns BO₃ groups"}, {"frequency_cm-1": 379, "symmetry": "A2g", "allowed_in": "neither Raman nor infrared", "gruneisen_parameter": 0.64, "slope_cm-1_per_GPa": 2.8, "kinetic_energy_and_motion": "O 73%, B 25%; shifts BO₃ groups"}, {"frequency_cm-1": 381, "symmetry": "A1g", "allowed_in": "Raman", "gruneisen_parameter": 0.85, "slope_cm-1_per_GPa": 3.8, "kinetic_energy_and_motion": "O 75%, B 25%; shifts BO₃ groups"}, {"frequency_cm-1": 425, "symmetry": "A1u", "allowed_in": "neither Raman nor infrared", "gruneisen_parameter": 0.59, "slope_cm-1_per_GPa": 2.9, "kinetic_energy_and_motion": "Zr 41%, O 35%, B 24%"}, {"frequency_cm-1": 608, "symmetry": "Eu", "allowed_in": "infrared", "gruneisen_parameter": 0.41, "slope_cm-1_per_GPa": 2.9, "kinetic_energy_and_motion": "O 86%; bends BO₃ groups"}, {"frequency_cm-1": 612, "symmetry": "Eu", "allowed_in": "infrared", "gruneisen_parameter": 0.44, "slope_cm-1_per_GPa": 3.1, "kinetic_energy_and_motion": "O 87%; bends BO₃ groups"}, {"frequency_cm-1": 621, "symmetry": "Eg", "allowed_in": "Raman", "gruneisen_parameter": 0.36, "slope_cm-1_per_GPa": 2.6, "kinetic_energy_and_motion": "O 88%; bends BO₃ groups"}, {"frequency_cm-1": 624, "symmetry": "Eg", "allowed_in": "Raman", "gruneisen_parameter": 0.39, "slope_cm-1_per_GPa": 2.8, "kinetic_energy_and_motion": "O 88%; bends BO₃ groups"}, {"frequency_cm-1": 719, "symmetry": "A2u", "allowed_in": "infrared", "gruneisen_parameter": -0.2, "slope_cm-1_per_GPa": -1.7, "kinetic_energy_and_motion": "B 80%, O 20%; bends BO₃ groups"}, {"frequency_cm-1": 742, "symmetry": "A1g", "allowed_in": "Raman", "gruneisen_parameter": -0.13, "slope_cm-1_per_GPa": -1.1, "kinetic_energy_and_motion": "B 72%, O 28%; bends BO₃ groups"}, {"frequency_cm-1": 747, "symmetry": "A2g", "allowed_in": "neither Raman nor infrared", "gruneisen_parameter": -0.08, "slope_cm-1_per_GPa": -0.7, "kinetic_energy_and_motion": "B 72%, O 28%; bends BO₃ groups"}, {"frequency_cm-1": 753, "symmetry": "A1u", "allowed_in": "neither Raman nor infrared", "gruneisen_parameter": -0.11, "slope_cm-1_per_GPa": -0.9, "kinetic_energy_and_motion": "B 66%, O 32%; bends BO₃ groups"}, {"frequency_cm-1": 991, "symmetry": "A2u", "allowed_in": "infrared", "gruneisen_parameter": 0.47, "slope_cm-1_per_GPa": 5.4, "kinetic_energy_and_motion": "O 99%; stretches B–O symmetrically"}, {"frequency_cm-1": 1001, "symmetry": "A1u", "allowed_in": "neither Raman nor infrared", "gruneisen_parameter": 0.48, "slope_cm-1_per_GPa": 5.6, "kinetic_energy_and_motion": "O 98%; stretches B–O symmetrically"}, {"frequency_cm-1": 1020, "symmetry": "A1g", "allowed_in": "Raman", "gruneisen_parameter": 0.48, "slope_cm-1_per_GPa": 5.7, "kinetic_energy_and_motion": "O 100%; stretches B–O symmetrically"}, {"frequency_cm-1": 1022, "symmetry": "A2g", "allowed_in": "neither Raman nor infrared", "gruneisen_parameter": 0.49, "slope_cm-1_per_GPa": 5.8, "kinetic_energy_and_motion": "O 100%; stretches B–O symmetrically"}, {"frequency_cm-1": 1231, "symmetry": "Eu", "allowed_in": "infrared", "gruneisen_parameter": 0.48, "slope_cm-1_per_GPa": 6.8, "kinetic_energy_and_motion": "B 76%, O 24%; stretches B–O antisymmetrically"}, {"frequency_cm-1": 1241, "symmetry": "Eu", "allowed_in": "infrared", "gruneisen_parameter": 0.5, "slope_cm-1_per_GPa": 7.2, "kinetic_energy_and_motion": "B 76%, O 24%; stretches B–O antisymmetrically"}, {"frequency_cm-1": 1244, "symmetry": "Eg", "allowed_in": "Raman", "gruneisen_parameter": 0.48, "slope_cm-1_per_GPa": 6.9, "kinetic_energy_and_motion": "B 74%, O 26%; stretches B–O antisymmetrically"}, {"frequency_cm-1": 1253, "symmetry": "Eg", "allowed_in": "Raman", "gruneisen_parameter": 0.5, "slope_cm-1_per_GPa": 7.2, "kinetic_energy_and_motion": "B 74%, O 26%; stretches B–O antisymmetrically"}], "bulk_modulus_GPa": 86, "percent_change_of_axes_for_1_percent_of_volume": {"a": 0.1, "c": 0.8}}, "ground_state": {"method": "r²SCAN", "program": "dft", "energy_above_hull_meV_per_atom": 0, "magnetic_order": "none"}, "notes_on_the_results": {"notes": ["A separate calculation of its harmonic spectrum, by frozen waves, found no imaginary mode at its own wavevectors."]}, "run_times": {"this_property": ["r²SCAN relaxation in a fixed cell, 5 runs (20 atoms, 196 k-points): from 9 s (1 step) to 16 s (5 steps) on 16 vCPUs (AMD EPYC), summing to 62 s.", "r²SCAN DFPT Γ-point phonons with their ground state, 3 runs (20 atoms, 49 k-points): 21 to 24 s each on 16 vCPUs (AMD EPYC), summing to 68 s.", "Together these used 35 vCPU-minutes."]}}